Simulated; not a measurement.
{"formula": "Tl2AgU2Se6", "space_group": "C2/m", "property": "relaxed structure and formation energy", "method": {"name": "r²SCAN+rVV10", "program": "dft", "known_error": "On compounds of Pa to Cm in our tests, with or without rVV10, it missed over 50 measured formation enthalpies by 0.07 to 0.08 eV per atom and 147 volumes by 2.2% on average. Its competing phases and elements may have used any of our builds. Put on one zero, their energies agreed within 0.13 meV per atom in nine of ten, but about one magnetic run in fifty ended in another state."}, "notes": ["A learned potential took the relaxation's first steps, and DFT finished it. No distortion of lower symmetry was looked for, except any that an order of spins or orbitals brings, so the crystal may be unstable against one.", "The values with spin–orbit coupling rest on a further run, with no atom moved and the spins started along c. All the others leave it out. With Pa to Cm we haven't tested the coupling's effect on the formation energy against measurement, and it can differ much between functionals and between programs.", "The hull is built from a list of measured and predicted phases of these elements, in the same method. Most of those were relaxed by a learned potential and then loosely by DFT, which in a few left the potential's cell as it was.", "In our tests the cohesive energies of 22 transition metals missed by 0.4 eV per atom on average, and a compound carries its elements' errors in proportion.", "In our tests the cohesive energies of Th to Cm missed by up to 1 eV per atom.", "Without spin–orbit coupling, which lowers free atoms of Tl, Pb, Bi and Po, the cohesive energy is too high.", "The states at the Fermi level are averaged over about 0.1 eV.", "A label such as Se1 counts that element's sites, in the structure's order.", "The formation energy is relative to hcp Tl, fcc Ag, α-U and trigonal Se.", "Our list of phases has no other structure of this formula, so none was compared.", "A partly filled 5f shell has several states in r²SCAN, and a calculation can end in one that is up to 0.1 eV per atom above the lowest, with another gap and another ranking of the magnetic orders.", "The moments on uranium are the spins alone, without the orbital moment, which opposes the spin and is usually as large or larger. The real moments on uranium, and their order, may be quite different, or they may vanish.", "Uranium has no stable isotope, so this crystal is radioactive.", "r²SCAN+rVV10 can give a metal moments that are too large, or that the real one lacks, and can choose the wrong order."], "structure": {"cell": {"a": 7.053, "b": 12.224, "c": 7.984, "beta": 105.9}, "sites": [["Tl", "4g", 0, 0.1587, 0], ["Ag", "2c", 0, 0, 0.5], ["U", "4h", 0, 0.3328, 0.5], ["Se", "4i", 0.2831, 0, 0.298], ["Se", "8j", 0.2408, 0.1771, 0.7097]], "relaxed_in": "r²SCAN+rVV10", "before_relaxation": {"source": "a calculated one from the Alexandria database", "space_group": "C2/m", "cell": {"a": 6.991, "b": 12.548, "c": 8.131, "beta": 105.42}, "sites": [["Tl", "4g", 0, 0.1583, 0], ["Ag", "2c", 0, 0, 0.5], ["U", "4h", 0, 0.3357, 0.5], ["Se", "4i", 0.2781, 0, 0.305], ["Se", "8j", 0.2416, 0.182, 0.707]]}}, "values": {"formation_energy_eV_per_atom": -0.983, "energy_above_hull_meV_per_atom": 49, "cohesive_energy_eV_per_atom": 4.26, "band_gap_eV": 0.0, "states_at_fermi_level_per_eV_per_atom": 0.15, "unenhanced_sommerfeld_coefficient_mJ_per_K2_per_mol_of_atoms": 0.36, "density_g_per_cm3": 7.36, "volume_Å3_per_atom": 30.09, "magnetic_order": "antiferromagnetic", "kind_of_order_is_decided_in_this_method": true, "net_moment_μB_per_formula_unit": 0.0, "formation_energy_with_spin_orbit_eV_per_atom": -0.969, "band_gap_with_spin_orbit_eV": 0.0, "states_at_fermi_level_with_spin_orbit_per_eV_per_atom": 0.17, "dimensions_of_bonding": 3, "is_polar": false, "nearest_neighbours_Å": {"U–Se": 2.78, "Ag–Se": 2.89, "Tl–Se": 3.23}, "neighbours": {"Tl": "6 Se (4 at 3.23 and 2 at 3.29 Å) [TlSe₆ octahedron, angles 75 to 108°]", "Ag": "6 Se (2 at 2.89 and 4 at 2.97 Å) [AgSe₆ octahedron, angles 86 to 94°]", "U": "6 Se (2 at 2.78, 2 at 2.79 and 2 at 2.80 Å) [USe₆ octahedron, angles 86 to 94°]", "Se1": "2 U at 2.79 Å, 1 Ag at 2.89 Å and 2 Tl at 3.29 Å", "Se2": "2 U at 2.78 and 2.80 Å, 1 Ag at 2.97 Å and 2 Tl at 3.23 Å"}, "shortest_distances_of_other_pairs_Å": {"Tl–Tl": 3.88}, "lowest_mixture_of_other_formulas": [{"formula": "TlAgUSe3", "space_group": "Cmcm", "share_of_atoms": 0.545, "formation_energy_eV_per_atom": -0.97, "structure_is_from": "OQMD"}, {"formula": "TlU2Se6", "space_group": "Immm", "share_of_atoms": 0.273, "formation_energy_eV_per_atom": -1.154, "structure_is_from": "the Materials Project"}, {"formula": "Tl2USe3", "space_group": "Fddd", "share_of_atoms": 0.182, "formation_energy_eV_per_atom": -1.031, "structure_is_from": "Alexandria"}], "energy_above_that_mixture_meV_per_atom": 49}, "notes_on_the_results": {"notes": ["Through its 6 Se, Tl shares edges with 3 Tl, 2 Ag and 4 U, and corners with 2 Ag and 4 U. Through its 6 Se, Ag shares edges with 4 Tl and 6 U, and corners with 4 Tl. Through its 6 Se, U shares edges with 4 Tl, 3 Ag and 3 U, and corners with 4 Tl.", "Any gap is under 0.05 eV. Its Fermi level lies about 0.3 eV above a gap of about 0.4 eV, with 2 electrons between them for every 22 atoms. r²SCAN puts the filled 5f levels of uranium too high and the empty ones too low, which can close a gap."]}, "run_times": {"relaxation_and_ground_state": ["The learned potential PET-OMat, first guess at the structure, which DFT may not use (11 atoms): 6 s on 4 vCPUs (Intel Xeon).", "r²SCAN+rVV10 single point, 3 runs (11 atoms, spin-polarised): from 36 s (36 k-points, light settings) to 1.7 min (30 k-points) on 4 vCPUs, summing to 3.0 min.", "r²SCAN+rVV10 single point (22 atoms, 75 k-points, spin-polarised): 7.5 min on 16 vCPUs (AMD EPYC).", "r²SCAN+rVV10 single point (22 atoms, 147 k-points, spin-polarised): 11 min on 32 vCPUs (Intel Xeon).", "r²SCAN+rVV10 relaxation, 6 runs (spin-polarised): from 86 s (11 atoms, 108 k-points, 2 steps) to 7.4 min (22 atoms, 30 k-points, 7 steps) on 16 vCPUs, summing to 23 min.", "r²SCAN+rVV10 relaxation, 3 runs (22 atoms, spin-polarised): from 12 min (75 k-points, 2 steps) to 20 min (30 k-points, 7 steps) on 32 vCPUs (Intel Xeon), summing to 49 min.", "r²SCAN+rVV10 single point, 11 runs (spin-polarised): from 13 s (22 atoms, 18 k-points, light settings) to 33 s (11 atoms, 128 k-points) on 16 vCPUs, summing to 4.0 min.", "r²SCAN+rVV10 single point, 4 runs (11 atoms, light settings): from 14 s (36 k-points) to 33 s (42 k-points, spin-polarised) on 4 vCPUs, summing to 1.8 min.", "r²SCAN+rVV10 single point with band energies (22 atoms, 147 k-points, bands at 80 k-points, spin-polarised): 3.3 min on 16 vCPUs (AMD EPYC).", "r²SCAN+rVV10 single point with density of states (22 atoms, 36 k-points, 288-point k-mesh for the density of states, spin-polarised): 53 s on 16 vCPUs (AMD EPYC).", "r²SCAN+rVV10+SOC single point with density of states (22 atoms, 36 k-points, 288-point k-mesh for the density of states): 50 min on 16 vCPUs (Intel Xeon).", "Together these used 56 vCPU-hours."]}}